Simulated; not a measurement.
{"formula": "La2CuO4", "space_group": "I4/mmm", "property": "relaxed structure and formation energy", "method": {"name": "r²SCAN", "program": "dft", "known_error": "On oxides and halides in our tests, it missed measured formation enthalpies by 0.07 eV per atom and volumes by 1% on average. Its competing phases and elements may have used one too. Put on one zero, their energies agreed within 0.13 meV per atom in nine of ten, but about one magnetic run in fifty ended in another state."}, "notes": ["A learned potential took the relaxation's first steps, and DFT finished it. No distortion of lower symmetry was looked for, except any that an order of spins or orbitals brings, so the crystal may be unstable against one.", "The hull is built from a list of measured and predicted phases of these elements, in the same method. Most of those were relaxed by a learned potential and then loosely by DFT, which in a few left the potential's cell as it was.", "In our tests the cohesive energies of 22 transition metals missed by 0.4 eV per atom on average, and a compound carries its elements' errors in proportion.", "A label such as O1 counts that element's sites, in the structure's order.", "The formation energy is relative to double hcp La, fcc Cu and O₂ molecules.", "The relaxed crystal is itself among the listed phases, one from the Materials Project.", "Its gap is called direct or indirect in the zone of the magnetic cell, which is twice as large as the crystal's primitive cell and folds its bands.", "r²SCAN can choose the wrong magnetic order, or give one to a crystal that really has none."], "caution": "Some of these results are doubtful; see the notes after them.", "structure": {"cell": {"a": 3.993, "c": 12.612}, "sites": [["La", "4e", 0, 0, 0.3517], ["Cu", "2a", 0, 0, 0], ["O", "4c", 0, 0.5, 0], ["O", "4d", 0, 0.5, 0.25]], "relaxed_in": "r²SCAN", "before_relaxation": {"source": "a calculated one from the Materials Project", "space_group": "I4/mmm", "cell": {"a": 3.989, "c": 12.589}, "sites": [["La", "4e", 0, 0, 0.3516], ["Cu", "2a", 0, 0, 0], ["O", "4c", 0, 0.5, 0], ["O", "4d", 0, 0.5, 0.25]]}}, "values": {"formation_energy_eV_per_atom": -2.874, "energy_above_hull_meV_per_atom": 0, "cohesive_energy_eV_per_atom": 6.18, "band_gap_eV": 0.23, "gap_is_direct": false, "least_direct_gap_eV": 0.73, "density_g_per_cm3": 6.69, "volume_Å3_per_atom": 14.37, "magnetic_order": "antiferromagnetic", "kind_of_order_is_decided_in_this_method": true, "net_moment_μB_per_formula_unit": 0.0, "dimensions_of_bonding": 3, "is_polar": false, "nearest_neighbours_Å": {"Cu–O": 2.0, "La–O": 2.37}, "neighbours": {"La": "8 O (4 at 2.37 and 4 at 2.74 Å) [LaO₈ cube]", "Cu": "4 O at 2.00 Å [CuO₄ square]", "O1": "2 Cu at 2.00 Å (180° apart) and 4 La at 2.74 Å", "O2": "4 La at 2.37 Å"}, "shortest_distances_of_other_pairs_Å": {"La–Cu": 3.39, "La–La": 3.74, "Cu–Cu": 3.99}, "lowest_mixture_of_other_formulas": [{"formula": "La4CuO7", "space_group": "C2/m", "share_of_atoms": 0.857, "formation_energy_eV_per_atom": -3.217, "structure_is_from": "Alexandria"}, {"formula": "CuO", "space_group": "C2/c", "share_of_atoms": 0.143, "formation_energy_eV_per_atom": -0.771, "structure_is_from": "the Materials Project"}], "energy_above_that_mixture_meV_per_atom": -7}, "measured": ["Measured on La2CuO4 (Cmce): density 7.03 g/cm³ (single crystal, annealed in N2).", "Measured on La2CuO4 (Cmce): volume 13.58 Å³/atom (diffraction).", "Measured on La2CuO4 (Cmce): volume 13.63 Å³/atom (diffraction)."], "notes_on_the_results": {"notes": ["Through its 8 O, La shares a face with 1 La, edges with 8 La and 4 Cu, and corners with 4 La. Through its 4 O, Cu shares edges with 8 La, and corners with 4 Cu (Cu–O–Cu 180°).", "Another structure of this formula, a measured one (COD 1008541) in space group Cmce, lies 25 meV per atom above the crystal.", "Without a U, the gap in r²SCAN of a compound with moments on an open d shell can be several times too narrow."]}, "run_times": {"relaxation_and_ground_state": ["r²SCAN single point, 8 runs: from 5 s (7 atoms, 288 k-points, light settings) to 14 s (14 atoms, 144 k-points, spin-polarised, light settings) on 4 vCPUs (AMD EPYC), summing to 68 s.", "r²SCAN single point, 2 runs (14 atoms, spin-polarised): 7 s (144 k-points, light settings) and 9 s (200 k-points) on 16 vCPUs (AMD EPYC).", "r²SCAN relaxation, 2 runs (7 atoms, 400 k-points): 9 s (4 steps) and 10 s (6 steps) on 4 vCPUs (AMD EPYC).", "r²SCAN relaxation, 2 runs (spin-polarised): 7 s (7 atoms, 400 k-points, 6 steps) and 11 s (14 atoms, 200 k-points, 4 steps) on 16 vCPUs (AMD EPYC).", "r²SCAN single point with band energies, 3 runs (14 atoms, 200 k-points, spin-polarised): from 13 s (bands at 51 k-points) to 16 s (bands at 128 k-points) on 16 vCPUs (AMD EPYC), summing to 44 s.", "Together these used 27 vCPU-minutes."]}}